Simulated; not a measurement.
{"formula": "HfZr5N4", "space_group": "C2/m", "property": "relaxed structure and formation energy", "method": {"name": "r²SCAN", "program": "dft", "known_error": "On compounds other than oxides and halides in our tests, it missed measured formation enthalpies by 0.06 eV per atom and volumes by 1.6% on average. Its competing phases and elements may have used one too. Put on one zero, their energies agreed within 0.13 meV per atom in nine of ten, but about one magnetic run in fifty ended in another state."}, "notes": ["A learned potential took the relaxation's first steps, and DFT finished it. No distortion of lower symmetry was looked for, except any that an order of spins or orbitals brings, so the crystal may be unstable against one.", "The values with spin–orbit coupling rest on a further run, with no atom moved. All the others leave it out.", "The hull is built from a list of measured and predicted phases of these elements, in the same method. Most of those were relaxed by a learned potential and then loosely by DFT, which in a few left the potential's cell as it was.", "In our tests the cohesive energies of 22 transition metals missed by 0.4 eV per atom on average, and a compound carries its elements' errors in proportion.", "The states at the Fermi level are averaged over about 0.1 eV.", "A label such as Zr1 counts that element's sites, in the structure's order.", "The formation energy is relative to hcp Hf, ω-Zr (lower in r²SCAN than its usual form) and N₂ molecules.", "Our list of phases has no other structure of this formula, so none was compared."], "values": {"formation_energy_eV_per_atom": -1.564, "energy_above_hull_meV_per_atom": 52, "cohesive_energy_eV_per_atom": 6.96, "band_gap_eV": 0.0, "states_at_fermi_level_per_eV_per_atom": 0.48, "unenhanced_sommerfeld_coefficient_mJ_per_K2_per_mol_of_atoms": 1.14, "density_g_per_cm3": 7.93, "volume_Å3_per_atom": 14.47, "magnetic_order": "none", "formation_energy_with_spin_orbit_eV_per_atom": -1.563, "band_gap_with_spin_orbit_eV": 0.0, "states_at_fermi_level_with_spin_orbit_per_eV_per_atom": 0.48, "dimensions_of_bonding": 3, "is_polar": false, "nearest_neighbours_Å": {"Hf–N": 2.23, "Zr–N": 2.25}, "neighbours": {"Hf": "6 N (2 at 2.23 and 4 at 2.28 Å), 10 Zr (4 at 3.19, 4 at 3.20 and 2 at 3.26 Å) and 2 Hf at 3.26 Å [HfN₆ octahedron]", "Zr1": "4 N at 2.34 Å, 2 Hf at 3.26 Å and 10 Zr (2 at 3.26, 4 at 3.27 and 4 at 3.29 Å)", "Zr2": "3 N (1 at 2.25 and 2 at 2.26 Å), 10 Zr at 3.10 to 3.42 Å and 2 Hf at 3.20 Å", "Zr3": "4 N (2 at 2.25, 1 at 2.29 and 1 at 2.31 Å), 10 Zr at 3.10 to 3.42 Å and 2 Hf at 3.19 Å", "N1": "1 Hf at 2.23 Å and 5 Zr (2 at 2.25, 2 at 2.26 and 1 at 2.31 Å)", "N2": "4 Zr (1 at 2.25, 1 at 2.29 and 2 at 2.34 Å) and 2 Hf at 2.28 Å"}, "lowest_mixture_of_other_formulas": [{"formula": "Zr2N", "space_group": "P4_2/mnm", "share_of_atoms": 0.6, "formation_energy_eV_per_atom": -1.38, "structure_is_from": "the Materials Project"}, {"formula": "HfZrN2", "space_group": "P6_3/mmc", "share_of_atoms": 0.4, "formation_energy_eV_per_atom": -1.97, "structure_is_from": "Alexandria"}], "energy_above_that_mixture_meV_per_atom": 52}, "structure": {"cell": {"a": 13.977, "b": 3.264, "c": 6.527, "beta": 103.65}, "sites": [["Hf", "2a", 0, 0, 0], ["Zr", "2c", 0, 0, 0.5], ["Zr", "4i", 0.3319, 0, 0.6782], ["Zr", "4i", 0.3339, 0, 0.1549], ["N", "4i", 0.1641, 0, 0.0813], ["N", "4i", 0.4978, 0, 0.7555]], "relaxed_in": "r²SCAN", "before_relaxation": {"source": "a calculated one from the Alexandria database", "space_group": "C2/m", "cell": {"a": 14.089, "b": 3.274, "c": 6.531, "beta": 103.45}, "sites": [["Hf", "2a", 0, 0, 0], ["Zr", "2c", 0, 0, 0.5], ["Zr", "4i", 0.3324, 0, 0.6764], ["Zr", "4i", 0.3335, 0, 0.1552], ["N", "4i", 0.1637, 0, 0.0816], ["N", "4i", 0.4983, 0, 0.7562]]}}, "notes_on_the_results": {"notes": ["The relaxed crystal is itself among the listed phases, one from Alexandria.", "No lower state came from starting with parallel or opposed spins. The first, coarse run had moments, which died in the relaxation."]}, "run_times": {"relaxation_and_ground_state": ["The learned potential PET-MAD, first guess at the structure, which DFT may not use (10 atoms): 11 s on 4 vCPUs (Intel Xeon).", "r²SCAN single point, 4 runs (10 atoms): from 9 s (240 k-points, light settings) to 18 s (80 k-points, spin-polarised) on 4 vCPUs (AMD EPYC), summing to 48 s.", "r²SCAN single point, 10 runs: from 5 s (10 atoms, 240 k-points, spin-polarised, light settings) to 26 s (20 atoms, 120 k-points, spin-polarised, light settings) on 16 vCPUs (AMD EPYC), summing to 1.7 min.", "r²SCAN relaxation, 3 runs (10 atoms): from 17 s (600 k-points, 4 steps) to 29 s (288 k-points, spin-polarised, 8 steps) on 16 vCPUs (AMD EPYC), summing to 74 s.", "r²SCAN single point with band energies (10 atoms, 288 k-points, bands at 404 k-points): 12 s on 16 vCPUs (AMD EPYC).", "r²SCAN single point with density of states (10 atoms, 135 k-points, 1,080-point k-mesh for the density of states): 7 s on 16 vCPUs (AMD EPYC).", "r²SCAN+SOC single point with density of states (10 atoms, 135 k-points, 1,080-point k-mesh for the density of states): 29 s on 16 vCPUs (AMD EPYC).", "Together these used 64 vCPU-minutes."]}}